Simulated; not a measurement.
{"formula": "NaCdAuTe2", "space_group": "Pccm", "property": "refractive index and optical absorption", "method": {"name": "r²SCAN+rVV10 by independent particles, moved to HSE06's gap, without excitons, local fields, phonons or spin–orbit coupling", "program": "dft", "known_error": "In our tests on 54 crystals with direct gaps over 1.2 eV, it missed the refractive index measured below the gap by 3% on average, while Abbe numbers were about a quarter too high, and absorption near the edge was often only half the measured."}, "notes": ["If p, d or f levels of Au and Te form a band edge, spin–orbit coupling mixes them, which can brighten a weak or forbidden transition, though not one that parity forbids, and can shrink the spread between polarisations.", "The onsets share the error of HSE06's gap. In our tests on 150 semiconductors to which it gave 1 to 4 eV, HSE06 missed the measured gap by 0.3 eV on average, and was up to about 1 eV too narrow in ionic ones.", "The remaining notes are on the crystal's structure and ground state.", "The gap in r²SCAN+rVV10 is typically 20 to 30% too narrow, by our tests.", "With spin–orbit coupling a gap in r²SCAN+rVV10 is usually too narrow, so it needn't be nearer the real one than the gap without."], "caution": "Some of these results are doubtful; see the notes after them.", "structure": {"cell": {"a": 5.243, "b": 7.357, "c": 7.686}, "sites": [["Na", "2e", 0, 0, 0.25], ["Cd", "2h", 0.5, 0.5, 0.25], ["Au", "2d", 0.5, 0, 0], ["Te", "4q", 0.2182, 0.2928, 0]], "relaxed_in": "r²SCAN+rVV10", "starting_structure": "a calculated one from the Alexandria database"}, "values": {"refractive_index_at_long_wavelengths": 2.75, "electronic_permittivity": 7.55, "refractive_index_at_589_nm": 3.12, "refractive_index_at_589_nm_by_polarisation": {"along a": 2.98, "along b": 3.45, "along c": 2.89}, "birefringence_at_long_wavelengths": 0.373, "birefringence_at_589_nm": 0.558, "abbe_number": null, "onset_of_direct_absorption_at_1_per_μm_eV": 2.47, "onset_above_band_gap_eV": 0.65, "onset_of_direct_absorption_at_10_per_μm_eV": 2.91, "direct_absorption_at_589_nm_per_μm": 0.059, "efficiency_of_an_ideal_solar_cell_0.5_μm_thick_by_direct_absorption_percent": 10.1}, "ground_state": {"method": "r²SCAN+rVV10", "program": "dft", "energy_above_hull_meV_per_atom": 42, "magnetic_order": "none"}, "notes_on_the_results": {"notes": ["Every transition is moved up by 0.35 eV, which makes the least direct gap 1.93 eV, as in HSE06. The band gap in HSE06 is 1.83 eV, and without phonons nothing is absorbed between the two.", "The transition across r²SCAN+rVV10's least direct gap, at Γ, is forbidden or nearly so: its Kane energy 2|p|²/m is under 0.01 eV. The first transition at that point whose mean Kane energy is 1 eV or more lies 0.97 eV higher.", "Direct absorption that is under 1 per μm, but can still matter in a thick piece, begins at the least direct gap of 1.93 eV.", "Some polarisation reaches 1 per μm at 2.46 eV, and at 2.76 eV all of them do, a spread of 0.30 eV. By axis, it is first reached at 2.46 eV along a, 2.46 eV along b and 2.76 eV along c.", "Up to 9 eV, the mean ε₂, smoothed by 0.1 eV, has a peak of 15 at 3.8 eV.", "Light of 589 nm lies above the direct gap, so the index there is the real part of a complex one, which we haven't tested and which can change fast with the wavelength. The mean index rises by 0.4479 from 656 to 486 nm, for an Abbe number of 4.7, which doesn't count, since the crystal absorbs at or near those wavelengths.", "Sunlight (AM1.5G) offers 19.0 mA/cm² above the band gap of 1.83 eV, of which a film 500 nm thick on a mirror, with no reflection at its front, absorbs 7.3 by direct transitions. With only the radiative loss of a perfect absorber with that gap, a film's efficiency would be 10.1%.", "Spin–orbit coupling, which is left out, narrows the least direct gap by 0.17 eV, and may move the onsets by as much. The absorption at 589 nm could then be much stronger. A solar cell's efficiency could be far from this one."]}, "run_times": {"this_property": ["HSE06 single point with band energies (10 atoms, 54 k-points, bands at 6 k-points): 29 s on 16 vCPUs (Intel Xeon).", "r²SCAN+rVV10 single point with independent-particle optics (10 atoms, 54 k-points, 133 bands, k·p interpolation between the k-points): 1.8 min on 4 vCPUs (Intel Xeon).", "r²SCAN+rVV10 single point with independent-particle optics (10 atoms, 54 k-points, 1 k-point for the optics, 20 empty bands): 46 s on 4 vCPUs (Intel Xeon).", "Together these used 18 vCPU-minutes."]}}